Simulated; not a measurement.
{"series": "Core levels after a step on α-cristobalite SiO₂(101) with 4.9 single silanols per nm²: first ZrCp(NMe₂)₃ binds at O–H and loses NMe₂ as HNMe₂; and in this step HY replaces the grafted group's NMe₂ with Y, releasing HNMe₂", "what_changes": "the molecule HY", "about": "These values are gathered from the members' own records, and the series may have further members that aren't given here. A pair of members is compared in the methods that have both. The methods disagree on it if two put it in opposite orders, each by more than any stated margin, and it's otherwise too close to tell if one is within that margin. Signs are counted likewise. A percentage is null where the mean size is within the margin. Agreement between methods doesn't show that they're right.", "quantities": [{"quantity": "Zr 3d5/2 binding energy from the clean face's vacuum level, in eV", "methods_and_checks": ["Plane-wave PAW DFT in VASP 6.6.1, as the difference of total energies with and without a core hole, corrected on a surface for the hole's periodic images. Each functional takes the same structure, which r²SCAN+rVV10 in our DFT code relaxed, mostly from a learned potential's proposal. Each element's binding energies are tied to one measured line, so the functionals' agreement on their size shows little, and it's their changes between members that test them. The runs have a frozen core, and on our test molecules r²SCAN's 2p shifts of Al, Si, P and S were on average 6 to 7% larger than all-electron PySCF's, by up to 0.6 eV, and some metals' were off by as large a share or more. A small shift whose initial- and final-state parts nearly cancel can be off by a larger one. A member with unlike atoms of an element gives the sort that its note names. Unless the quantity names an element, that atom can be of another element from one member to the next, as the one that binds comes first. Outside metals each face has its own zero, its vacuum level, so a change of binding energy between faces includes that of their potentials, and spectra wouldn't show it as it stands. Members can differ in their site and coverage, and their own records have the known errors."], "members": [{"member": "H₂O", "note": "3d5/2 of Zr in C7H12NOZr, bonded to O, N and 5 C, and to O of the surface; its sort is unchecked against measurements", "r²SCAN": 186.86, "HSE06": 186.81, "PBEsol": 186.57}, {"member": "NH₃", "note": "3d5/2 of Zr in C7H13N2Zr, bonded to 2 N and 5 C, and to O of the surface; its own record has a doubt; its sort is unchecked against measurements", "r²SCAN": 186.51, "HSE06": 186.44, "PBEsol": 186.22}], "agreement": {"margin": 0.1, "all methods": {"on_each_member's_sign": {"agree": 2, "disagree": 0}, "on_each_pair's_order": {"agree": 1, "disagree": 0}}, "HSE06 against r²SCAN": {"on_each_member's_sign": {"agree": 2, "disagree": 0}, "on_each_pair's_order": {"agree": 1, "disagree": 0}, "mean_difference": -0.06, "mean_absolute_difference_as_percent_of_the_mean_size": 0.0, "mean_absolute_difference_in_changes_between_members_as_percent_of_their_mean_size": 5.7}, "PBEsol against r²SCAN": {"on_each_member's_sign": {"agree": 2, "disagree": 0}, "on_each_pair's_order": {"agree": 1, "disagree": 0}, "mean_difference": -0.29, "mean_absolute_difference_as_percent_of_the_mean_size": 0.2, "mean_absolute_difference_in_changes_between_members_as_percent_of_their_mean_size": 0.0}}}, {"quantity": "N 1s binding energy from the clean face's vacuum level, in eV", "methods_and_checks": ["Plane-wave PAW DFT in VASP 6.6.1, as the difference of total energies with and without a core hole, corrected on a surface for the hole's periodic images. Each functional takes the same structure, which r²SCAN+rVV10 in our DFT code relaxed, mostly from a learned potential's proposal. Each element's binding energies are tied to one measured line, so the functionals' agreement on their size shows little, and it's their changes between members that test them. The runs have a frozen core, and on our test molecules r²SCAN's 2p shifts of Al, Si, P and S were on average 6 to 7% larger than all-electron PySCF's, by up to 0.6 eV, and some metals' were off by as large a share or more. A small shift whose initial- and final-state parts nearly cancel can be off by a larger one. A member with unlike atoms of an element gives the sort that its note names. Unless the quantity names an element, that atom can be of another element from one member to the next, as the one that binds comes first. Outside metals each face has its own zero, its vacuum level, so a change of binding energy between faces includes that of their potentials, and spectra wouldn't show it as it stands. Members can differ in their site and coverage, and their own records have the known errors."], "members": [{"member": "H₂O", "note": "1s of N in C7H12NOZr, bonded to 2 C and Zr; its sort is unchecked against measurements", "r²SCAN": 403.44, "HSE06": 403.47, "PBEsol": 403.62}, {"member": "NH₃", "note": "1s of N in C7H13N2Zr, bonded to 2 H and Zr; its own record has a doubt; its sort is unchecked against measurements", "r²SCAN": 403.36, "HSE06": 403.38, "PBEsol": 403.42}], "agreement": {"margin": 0.1, "all methods": {"on_each_member's_sign": {"agree": 2, "disagree": 0}, "on_each_pair's_order": {"agree": 0, "disagree": 0, "too_close_to_tell": 1}}, "HSE06 against r²SCAN": {"on_each_member's_sign": {"agree": 2, "disagree": 0}, "on_each_pair's_order": {"agree": 0, "disagree": 0, "too_close_to_tell": 1}, "mean_difference": 0.025, "mean_absolute_difference_as_percent_of_the_mean_size": 0.0, "mean_absolute_difference_in_changes_between_members_as_percent_of_their_mean_size": null}, "PBEsol against r²SCAN": {"on_each_member's_sign": {"agree": 2, "disagree": 0}, "on_each_pair's_order": {"agree": 0, "disagree": 0, "too_close_to_tell": 1}, "mean_difference": 0.12, "mean_absolute_difference_as_percent_of_the_mean_size": 0.0, "mean_absolute_difference_in_changes_between_members_as_percent_of_their_mean_size": null}}}, {"quantity": "C 1s binding energy from the clean face's vacuum level, in eV", "methods_and_checks": ["Plane-wave PAW DFT in VASP 6.6.1, as the difference of total energies with and without a core hole, corrected on a surface for the hole's periodic images. Each functional takes the same structure, which r²SCAN+rVV10 in our DFT code relaxed, mostly from a learned potential's proposal. Each element's binding energies are tied to one measured line, so the functionals' agreement on their size shows little, and it's their changes between members that test them. The runs have a frozen core, and on our test molecules r²SCAN's 2p shifts of Al, Si, P and S were on average 6 to 7% larger than all-electron PySCF's, by up to 0.6 eV, and some metals' were off by as large a share or more. A small shift whose initial- and final-state parts nearly cancel can be off by a larger one. A member with unlike atoms of an element gives the sort that its note names. Unless the quantity names an element, that atom can be of another element from one member to the next, as the one that binds comes first. Outside metals each face has its own zero, its vacuum level, so a change of binding energy between faces includes that of their potentials, and spectra wouldn't show it as it stands. Members can differ in their site and coverage, and their own records have the known errors."], "members": [{"member": "H₂O", "note": "1s of C in C7H12NOZr, bonded to H, 2 C and Zr; its sort is unchecked against measurements", "r²SCAN": 290.21, "HSE06": 290.33, "PBEsol": 290.25}, {"member": "NH₃", "note": "1s of C in C7H13N2Zr, bonded to 3 H and N; its own record has a doubt; its sort is unchecked against measurements", "r²SCAN": 291.28, "HSE06": 291.3, "PBEsol": 291.25}], "agreement": {"margin": 0.1, "all methods": {"on_each_member's_sign": {"agree": 2, "disagree": 0}, "on_each_pair's_order": {"agree": 1, "disagree": 0}}, "HSE06 against r²SCAN": {"on_each_member's_sign": {"agree": 2, "disagree": 0}, "on_each_pair's_order": {"agree": 1, "disagree": 0}, "mean_difference": 0.07, "mean_absolute_difference_as_percent_of_the_mean_size": 0.0, "mean_absolute_difference_in_changes_between_members_as_percent_of_their_mean_size": 9.3}, "PBEsol against r²SCAN": {"on_each_member's_sign": {"agree": 2, "disagree": 0}, "on_each_pair's_order": {"agree": 1, "disagree": 0}, "mean_difference": 0.005, "mean_absolute_difference_as_percent_of_the_mean_size": 0.0, "mean_absolute_difference_in_changes_between_members_as_percent_of_their_mean_size": 6.5}}}, {"quantity": "shift from the substrate's own line, of a surface atom that the species has changed, in eV", "methods_and_checks": ["Plane-wave PAW DFT in VASP 6.6.1, as the difference of total energies with and without a core hole, corrected on a surface for the hole's periodic images. Each functional takes the same structure, which r²SCAN+rVV10 in our DFT code relaxed, mostly from a learned potential's proposal. Each element's binding energies are tied to one measured line, so the functionals' agreement on their size shows little, and it's their changes between members that test them. The runs have a frozen core, and on our test molecules r²SCAN's 2p shifts of Al, Si, P and S were on average 6 to 7% larger than all-electron PySCF's, by up to 0.6 eV, and some metals' were off by as large a share or more. A small shift whose initial- and final-state parts nearly cancel can be off by a larger one. A member with unlike atoms of an element gives the sort that its note names. Unless the quantity names an element, that atom can be of another element from one member to the next, as the one that binds comes first. Outside metals each face has its own zero, its vacuum level, so a change of binding energy between faces includes that of their potentials, and spectra wouldn't show it as it stands. Members can differ in their site and coverage, and their own records have the known errors."], "members": [{"member": "H₂O", "note": "1s of surface O bonded to Si, and to Zr of the species; its sort is unchecked against measurements", "r²SCAN": -1.5, "HSE06": -1.5, "PBEsol": -1.43}, {"member": "NH₃", "note": "1s of surface O bonded to Si, and to Zr of the species; its own record has a doubt; its sort is unchecked against measurements", "r²SCAN": -1.54, "HSE06": -1.55, "PBEsol": -1.46}], "agreement": {"margin": 0.1, "all methods": {"on_each_member's_sign": {"agree": 2, "disagree": 0}, "on_each_pair's_order": {"agree": 0, "disagree": 0, "too_close_to_tell": 1}}, "HSE06 against r²SCAN": {"on_each_member's_sign": {"agree": 2, "disagree": 0}, "on_each_pair's_order": {"agree": 0, "disagree": 0, "too_close_to_tell": 1}, "mean_difference": -0.005, "mean_absolute_difference_as_percent_of_the_mean_size": 0.3, "mean_absolute_difference_in_changes_between_members_as_percent_of_their_mean_size": null}, "PBEsol against r²SCAN": {"on_each_member's_sign": {"agree": 2, "disagree": 0}, "on_each_pair's_order": {"agree": 0, "disagree": 0, "too_close_to_tell": 1}, "mean_difference": 0.075, "mean_absolute_difference_as_percent_of_the_mean_size": 4.9, "mean_absolute_difference_in_changes_between_members_as_percent_of_their_mean_size": null}}}]}